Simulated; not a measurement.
{"formula": "C5H5BF4KNO", "space_group": "Pbcm", "property": "band gap under pressure", "method": {"name": "r²SCAN+rVV10, from cells of slightly less and more volume with the shape and atoms relaxed, at 0 K", "program": "dft", "known_error": "In our tests of r²SCAN on nine mostly stiff crystals without moments, the gap's dE/d ln V was on average 1.0 eV from the measured one and its dE/dP 7 meV per GPa, though a soft crystal's error per GPa can be many times that."}, "notes": ["The remaining notes are on the crystal's structure and ground state.", "The gap in r²SCAN+rVV10 is typically 20 to 30% too narrow, by our tests."], "caution": "Some of these results are doubtful; see the notes after them.", "structure": {"cell": {"a": 8.5, "b": 13.686, "c": 6.859}, "sites": [["K", "4d", 0.027, 0.19, 0.25], ["B", "4d", 0.1729, 0.425, 0.25], ["C", "4d", 0.3165, 0.9701, 0.25], ["C", "4d", 0.3592, 0.4469, 0.25], ["C", "4d", 0.4231, 0.5408, 0.25], ["C", "4d", 0.4152, 0.0502, 0.25], ["C", "4d", 0.4662, 0.3697, 0.25], ["O", "4c", 0.7963, 0.25, 0], ["N", "4d", 0.3771, 0.8799, 0.25], ["H", "4d", 0.1893, 0.978, 0.25], ["H", "4d", 0.3487, 0.6053, 0.25], ["H", "4d", 0.4243, 0.2948, 0.25], ["H", "8e", 0.2717, 0.7096, 0.5818], ["F", "4d", 0.0836, 0.5112, 0.25], ["F", "4d", 0.3503, 0.1403, 0.25], ["F", "8e", 0.1297, 0.1323, 0.5851]], "relaxed_in": "r²SCAN+rVV10", "starting_structure": "a measured one from the Crystallography Open Database"}, "values": {"gap_slope_with_pressure_meV_per_GPa": -153, "gap_slope_with_log_volume_eV": 2.83, "least_direct_gap_slope_with_log_volume_eV": 3.4, "hydrostatic_bulk_modulus_GPa": 18.5}, "ground_state": {"method": "r²SCAN+rVV10", "program": "dft", "energy_above_hull_meV_per_atom": 268, "band_gap_eV": 4.17, "magnetic_order": "none"}, "notes_on_the_results": {"notes": ["With 2% less and more volume (steps of 0.02 in ln V), and the shape and atoms relaxed, the pressure changes by +0.39 and −0.35 GPa, which is a bulk modulus of 18.5 GPa. Each 1% of volume changes a by 0.20%, b by 0.32% and c by 0.48%.", "The r²SCAN+rVV10 gap changes by −57 meV when squeezed and by +56 meV when stretched, so dE/d ln V is 2.83 eV and dE/dP is −153.2 meV per GPa.", "The least direct gap changes by −69 meV when squeezed and by +67 meV when stretched, so its dE/d ln V is 3.40 eV and its dE/dP is −184.0 meV per GPa.", "Its elastic constants didn't settle whether the structure is mechanically stable, and these results are for it with its symmetry kept."]}, "run_times": {"this_property": ["r²SCAN+rVV10 relaxation in a fixed cell, 8 runs (72 atoms, 48 k-points): from 22 s to 62 s (both of those: 2 steps) on 16 vCPUs, summing to 5.8 min.", "r²SCAN+rVV10 single point with band energies, 3 runs (72 atoms, 18 k-points, bands at 35 k-points): 21 to 22 s each on 16 vCPUs (AMD EPYC), summing to 65 s.", "Together these used 1.8 vCPU-hours."]}}